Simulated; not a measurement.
{"formula": "Cr3Ga", "space_group": "Pm-3n", "property": "relaxed structure and ground state", "method": {"name": "MS2", "program": "VASP 6.6.1", "in_general": "The crystal is relaxed with density functional theory in VASP, a plane-wave PAW code, using MS2, a meta-GGA functional, with spin. DFT starts from a learned potential's guess (PET-MAD or PET-OMat) where that lies near the starting structure, and from the starting structure too where the guess goes far. A few collinear magnetic orders are tried wherever a moment survives, and the relaxation keeps the starting symmetry unless such an order lowers it. All this is at 0 K, for perfectly ordered crystals, without zero-point energy, spin–orbit coupling, a Hubbard U or long-range dispersion forces. VASP gives the energies, forces and stresses, and our own optimiser moves the atoms and the cell, with the stress corrected for the finite cutoff. In our tests, runs on one structure settled in states up to 0.17 eV per atom apart, and volumes were up to 8% too small.", "caveats": ["In our tests on magnetic metals, MS2's runs in VASP on one structure settled in states up to 0.17 eV per atom apart."]}, "values": {"volume_Å3_per_atom": 12.05, "density_g_per_cm3": 7.78, "formation_energy_eV_per_atom": 0.078, "band_gap_eV": 0.0, "magnetic_order": "antiferromagnetic", "net_spin_moment_μB_per_formula_unit": 0.0, "largest_atomic_spin_moment_μB": 1.12}, "structure": {"cell": {"a": 4.585}, "sites": [["Cr", "6c", 0.25, 0, 0.5], ["Ga", "2a", 0, 0, 0]], "relaxed_in": "MS2", "starting_structure": "a measured one from the Crystallography Open Database", "before_relaxation": {"space_group": "Pm-3n", "cell": {"a": 4.652}, "sites": [["Cr", "6c", 0.25, 0, 0.5], ["Ga", "2a", 0, 0, 0]]}}, "measured": ["Measured at an unlisted temperature: a = 4.652 Å (Girgis, Journal of the Less-Common Metals 65, 1, 1979; COD 1524415). The relaxed volume is 4.3% smaller."], "notes_on_the_results": {"notes": ["Relaxed Cr₃Ga: space group Pm-3n, 8 atoms in the primitive cell, 12.05 Å³ per atom, 7.78 g/cm³", "Neighbours: Cr has 10 Cr (2 at 2.29 and 8 at 2.81 Å) and 4 Ga at 2.56 Å. Ga has 12 Cr at 2.56 Å [icosahedron]. The shortest Ga–Ga distance is 3.97 Å.", "Formation energy: 0.078 eV per atom, from antiferromagnetic bcc Cr (space group Im-3m) and α-Ga (space group Cmce).", "Magnetism: antiferromagnetic, with no net moment. Spins are opposed in all of the Cr–Cr pairs at 2.29 Å and in half at 2.81 Å. The spins form alternating (111) layers, 1.3 Å apart. The moments within atomic spheres, whose radii are about 0.4 of each atom's shortest bond and so grow with it, are Cr ±1.12 μB.", "This is the lowest state found from 18 collinear starts. On the structure relaxed from parallel spins, rougher runs with fewer k-points give the states these energies in meV per Cr, by the share of Cr–Cr pairs that are opposed: this order (all at 2.27 Å, half at 2.78 Å and none at 4.54 Å), −8.1; all at 2.27 Å and 2/3 at 4.54 Å (1.1 μB on only 1/3 of the Cr), −6.1; all at 2.27 Å and none at 4.54 Å (0.8 μB on only 1/3 of the Cr), −2.5; no moments, 0. With each relaxed and with the full k-points, this state lies 16.6 meV per Cr below the state without moments. The list leaves out further states, from +0.8 up.", "This order strains the crystal by up to 0.8%, which is averaged out in the structure above.", "Band gap (MS2): none, so it is a metal. The density of states at the Fermi level, averaged over about 0.1 eV, is 0.55 per eV per atom."]}, "run_times": {"this_calculation": ["VASP, MS2 single point, 16 runs: from 2.4 min (8 atoms, 54 k-points, spin-polarised, light settings) to 87 min (16 atoms, 128 k-points, spin-polarised, light settings) on 4 vCPUs, summing to 5.0 h.", "VASP, MS2 single point, 7 runs (spin-polarised): from 11 min (8 atoms, 500 k-points) to 2.0 h (16 atoms, 128 k-points, light settings) on 16 vCPUs, summing to 4.9 h.", "The learned potential PET-OMat, finite-difference Hessian to precondition DFT's relaxation, 6 runs (8 atoms): 7 to 11 s each on 4 vCPUs, summing to 55 s.", "VASP, MS2 relaxation, 6 runs (8 atoms, 256 k-points, spin-polarised): from 7.8 min (3 steps) to 32 min (4 steps) on 16 vCPUs (AMD EPYC), summing to 83 min.", "VASP, MS2 single point with band energies (8 atoms, 500 k-points, bands at 125 k-points, spin-polarised): 28 min on 16 vCPUs (AMD EPYC).", "Together these used 129 vCPU-hours."]}}